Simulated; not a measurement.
{"formula": "Mn2AlB2", "space_group": "Cmmm", "property": "phonon spectrum", "method": {"name": "harmonic phonons by finite displacements in r²SCAN", "program": "The DFT code for the forces and phonopy 4.13 for the interpolation, with our own scripts for the force constants and sums", "known_error": "In our tests on crystals that r²SCAN makes magnetic metals, the highest optical frequency at Γ, without any longitudinal shift, was typically 4% from the measured one and at worst 19% (12 crystals), but it gave a stable ferromagnet (hcp Co) a large imaginary mode in two programs."}, "notes": ["The force constants are from frozen waves at 13 distinct wavevectors, on a superlattice that is at least 8 Å across.", "The electrons are smeared by 0.15 eV, which weakens any anomaly that comes from the Fermi surface.", "On a superlattice under 10 Å across the displacements may be off by 5% or more, since it has few of the long waves on which they rest.", "The sums over the modes are given whether or not the crystal survives to each temperature, and leave out anharmonicity, thermal expansion, the electrons' part and the spins' part.", "The k-points can move a metal's low modes far: in our tests a denser mesh raised one by half in one metal, and made a large imaginary one real in another.", "An instability that the Fermi surface causes between the calculated wavevectors could be missed, as could a weak one to a uniform strain.", "The Debye temperature is that of a Debye spectrum with the same mean frequency, and can lie far from the usual one, which rests on the sound waves.", "The dispersion's lines are in the reciprocal axes of the conventional cell, and run from Γ up to the wave that doubles the primitive cell. A point with * is interpolated, which is least sure for the lowest branches, and can make a real mode imaginary. On a superlattice under 10 Å across, a low mode with * can be off by half or more, as one was in our test of HfVGe.", "Wavevectors q are in the reciprocal axes of the conventional cell.", "The remaining notes are on the crystal's structure and ground state.", "r²SCAN can give a metal moments that are too large, or that the real one lacks, and can choose the wrong order."], "structure": {"cell": {"a": 2.965, "b": 11.079, "c": 2.921}, "sites": [["Mn", "4i", 0, 0.1442, 0], ["Al", "2c", 0.5, 0, 0.5], ["B", "4j", 0, 0.2924, 0.5]], "relaxed_in": "r²SCAN", "starting_structure": "a measured one from the Crystallography Open Database"}, "values": {"has_imaginary_modes": false, "highest_frequency_cm-1": 870, "optical_frequencies_at_gamma_cm-1": [230, 239, 267, 273, 283, 367, 476, 502, 528, 542, 679, 867], "frequencies_at_zone_boundary_cm-1": {"q = (1, 0, 0)": [128, 136, 166, 167, 181, 250, 280, 295, 356, 476, 503, 503, 547, 670, 870], "q = (1, 0, 1/2)": [160, 237, 240, 259, 266, 267, 277, 328, 381, 462, 490, 534, 564, 670, 862], "q = (1/2, 1/2, 0)": [176, 225, 231, 235, 241, 249, 271, 337, 362, 515, 530, 537, 538, 795, 799], "q = (0, 0, 1/2)": [198, 216, 217, 262, 264, 274, 303, 329, 333, 463, 522, 554, 561, 661, 860], "q = (1/2, 1/2, 1/2)": [201, 219, 243, 244, 264, 271, 314, 316, 353, 506, 514, 549, 549, 803, 803]}, "dispersion_cm-1": {"(ζ, 0, 0)": {"ζ = 0": [0, 0, 0, 230, 239, 267, 273, 283, 367, 475, 502, 528, 542, 679, 867], "ζ = 1/4*": [147, 156, 193, 231, 234, 242, 267, 328, 365, 521, 522, 523, 539, 695, 858], "ζ = 1/2": [178, 215, 230, 243, 249, 255, 258, 340, 362, 518, 527, 537, 538, 796, 798], "ζ = 3/4*": [124, 186, 188, 195, 252, 270, 270, 308, 359, 499, 521, 526, 541, 690, 858], "ζ = 1": [128, 136, 166, 167, 181, 250, 280, 295, 356, 476, 503, 503, 547, 670, 870]}, "(0, ζ, 0)": {"ζ = 0": [0, 0, 0, 230, 239, 267, 273, 283, 367, 475, 502, 528, 542, 679, 867], "ζ = 1/4*": [39, 42, 56, 222, 232, 270, 270, 285, 367, 475, 501, 524, 543, 678, 868], "ζ = 1/2": [76, 82, 108, 204, 216, 263, 275, 290, 366, 476, 502, 514, 545, 676, 870], "ζ = 3/4*": [109, 117, 149, 182, 195, 255, 278, 293, 360, 476, 503, 506, 547, 672, 870], "ζ = 1": [128, 136, 166, 167, 181, 250, 280, 295, 356, 476, 503, 503, 547, 670, 870]}, "(0, 0, ζ)": {"ζ = 0": [0, 0, 0, 230, 239, 267, 273, 283, 367, 475, 502, 528, 542, 679, 867], "ζ = 1/8*": [68, 69, 101, 236, 238, 244, 284, 301, 363, 470, 513, 526, 546, 677, 865], "ζ = 1/4*": [135, 136, 189, 220, 250, 257, 284, 324, 353, 461, 521, 537, 553, 671, 860], "ζ = 3/8*": [190, 191, 201, 260, 269, 270, 275, 335, 338, 460, 521, 555, 555, 664, 859], "ζ = 1/2": [198, 216, 217, 262, 264, 274, 303, 329, 333, 463, 522, 554, 561, 661, 860]}}, "density_of_states": {"bin_width_cm-1": 50, "percent_of_modes": [0, 1, 3, 8, 17, 17, 8, 6, 0, 4, 18, 4, 0, 4, 2, 1, 3, 4]}, "mean_frequency_cm-1": 395, "mean_frequency_by_element_cm-1": {"Mn": 244, "Al": 302, "B": 593}, "debye_temperature_of_the_mean_frequency_K": 759, "widest_gap_cm-1": 97, "branch_groups": [{"branches": 9, "range_cm-1": [0, 381], "kinetic_energy_percent": {"Mn": 64, "Al": 32}}, {"branches": 4, "range_cm-1": [459, 564], "kinetic_energy_percent": {"B": 92}}, {"branches": 2, "range_cm-1": [661, 870], "kinetic_energy_percent": {"B": 99}}], "zero_point_energy_meV_per_atom": 73.5, "vibrational_free_energy_meV_per_atom": {"50 K": 74, "100 K": 73, "200 K": 67, "298 K": 54, "600 K": -21, "1000 K": -174}, "vibrational_entropy_J_per_K_mol_atoms": {"50 K": 0.3, "100 K": 2.5, "200 K": 9.4, "298 K": 15.9, "600 K": 30.5, "1000 K": 42.6}, "isochoric_heat_capacity_J_per_K_mol_atoms": {"50 K": 1.1, "100 K": 6.0, "200 K": 14.1, "298 K": 18.3, "600 K": 22.8, "1000 K": 24.1}, "isochoric_specific_heat_at_298_K_J_per_g_K": 0.578, "mean_on_site_force_constant_N_per_m": {"Mn": 214, "Al": 154, "B": 239}, "rms_displacement_along_one_axis_at_298_K_Å": {"Mn": 0.057, "Al": 0.066, "B": 0.064}, "rms_displacement_along_one_axis_at_0_K_Å": {"Mn": 0.037, "Al": 0.047, "B": 0.054}, "rms_displacement_by_axis_at_298_K_Å": {"Mn": {"a": 0.057, "b": 0.06, "c": 0.055}, "Al": {"a": 0.069, "b": 0.057, "c": 0.072}, "B": {"a": 0.058, "b": 0.067, "c": 0.068}}}, "ground_state": {"method": "r²SCAN", "program": "dft", "energy_above_hull_meV_per_atom": 0, "magnetic_order": "antiferromagnetic"}, "notes_on_the_results": {"notes": ["The zone's boundary is listed only where a wave doubles the cell. The softest mode there has 83% of its kinetic energy on Mn and 17% on B, and moves the atoms mostly along c.", "The forces are those of its calculated antiferromagnetic order at 0 K."]}, "run_times": {"this_property": ["r²SCAN single point, 38 runs (spin-polarised): from 34 s (10 atoms, 1,152 k-points) to 38 min (40 atoms, 288 k-points) on 16 vCPUs, summing to 4.3 h.", "r²SCAN single point, 16 runs (80 atoms, 144 k-points, spin-polarised): 7.9 to 32 min each on 32 vCPUs, summing to 3.6 h.", "phonopy, phonon spectrum and thermal properties from given force constants (5 atoms): 2 s on 4 vCPUs (AMD EPYC).", "phonopy, phonon density of states from given force constants (5 atoms): 1 s on 4 vCPUs (AMD EPYC).", "phonopy, phonon dispersion from given force constants (5 atoms): 1 s on 4 vCPUs (AMD EPYC).", "Together these used 183 vCPU-hours."]}}